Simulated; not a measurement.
{"formula": "Ba2BN2F", "space_group": "Pnma", "property": "point defect", "of": {"defect": "Be on B's site"}, "method": {"name": "HSE06 supercell at one k-point, with the atoms held where r²SCAN left them after a search in PBEsol, and corrected for its size", "program": "VASP 6.6.1, with our DFT code for the band gap and the permittivities, and pydefect 0.10.1 for the correction"}, "notes": ["Charges from +1 to −1 were calculated, in a supercell of 72 atoms whose images lie 10.5 Å apart. There, at one mean-value k-point, away from Γ, VASP relaxed nine defect structures with PBEsol, and then, with r²SCAN, the best at each charge that the defect held. A relaxation stops, often at its first step in the second functional, once it is predicted to gain under 4 meV more in the first or 8 meV in the second, and that gain is counted. One that runs out of steps may have up to 50 meV left. The size correction (after Kumagai and Oba) uses a static permittivity of 12.8 to 13.0 by axis.", "Only the nearest neighbours are listed, so longer bonds may be left out.", "The remaining notes are on the crystal's structure and ground state.", "The gap in r²SCAN is typically 20 to 30% too narrow, by our tests."], "caution": "Some of these results are doubtful; see the notes after them.", "structure": {"cell": {"a": 10.607, "b": 4.192, "c": 10.536}, "sites": [["Ba", "4c", 0.0287, 0.25, 0.1654], ["Ba", "4c", 0.1777, 0.25, 0.5144], ["B", "4c", 0.2226, 0.25, 0.8299], ["N", "4c", 0.1422, 0.25, 0.9293], ["N", "4c", 0.3111, 0.25, 0.7397], ["F", "4c", 0.4495, 0.25, 0.0949]], "relaxed_in": "r²SCAN", "starting_structure": "a guess, made by putting other elements into another crystal's structure, and relaxing or resizing it with learned potentials"}, "values": {"host_band_gap_eV": 3.69, "stable_charges": [0, -1], "transition_levels": [{"charges": "0/-1", "above_valence_band_eV": 0.95, "below_conduction_band_eV": 2.75}]}, "ground_state": {"method": "r²SCAN", "program": "our DFT code", "energy_above_hull_meV_per_atom": 0, "magnetic_order": "none"}, "notes_on_the_results": {"notes": ["VASP then ran HSE06 on two of the defect's structures and on the perfect cell, with the atoms held. Those are the states that were stable in r²SCAN or might become so, and the hybrid hasn't tested any other charge. The valence-band top is the perfect cell's highest level, moved by r²SCAN's step from its k-point to the true top, and the gap of 3.7 eV is HSE06's by our DFT code.", "As the Fermi level rises through the gap, the defect's charge goes from 0 to −1. (0/−1) lies 0.95 eV above the valence-band top and 2.75 eV below the conduction-band bottom. No positive state was found to be stable in the gap.", "Counting from the valence-band top, the study from r²SCAN's energies, in the same gap, has (0/−1) at 1.01 eV.", "At a charge of −1, it has 2 N at 1.50 to 1.52 Å, where B had 2 N at 1.34 Å. At a charge of 0, with one unpaired electron and 83% of the atoms' spin on two N, it has 2 N at 1.50 Å, where B had 2 N at 1.34 Å.", "HSE06 often makes so wide a gap too narrow, by a few tenths of an eV or, in the widest, by over 2 eV, so levels may lie further from one edge or both than is given, and one just inside the true gap may be missed."], "on_the_method": {"known_error": "Only two deep acceptors' levels were checked, which were 0.06 and 0.13 eV deeper than measured."}}, "run_times": {"this_property": ["Our DFT code, r²SCAN single point (24 atoms, 24 k-points): 17 s on 4 vCPUs (AMD EPYC).", "Our DFT code, HSE06 single point with band energies (24 atoms, 32 k-points, bands at 1 k-point): 1.7 min on 32 vCPUs (AMD EPYC).", "Our DFT code, r²SCAN single point with band energies (24 atoms, 63 k-points, bands at 4 k-points): 26 s on 4 vCPUs (AMD EPYC).", "Our DFT code, r²SCAN DFPT Γ-point phonons, permittivity and Born charges with their ground state (24 atoms, 32 k-points, further k-points of its own for the field's response): 66 s on 16 vCPUs (AMD EPYC).", "pydefect, finite-size charge corrections, 10 runs: 2 to 5 s each on 4 vCPUs (AMD EPYC), summing to 24 s.", "Its runs, timed or not, include those on the perfect crystal, and the semilocal search for the defect's structures."]}}